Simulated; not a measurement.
{"formula": "Hf3ZrV8", "space_group": "P3m1", "property": "magnetic ground state among collinear orders", "method": {"name": "r²SCAN", "program": "dft", "known_error": "On metals of V to Ni other than oxides and halides in our tests, it told rightly whether a magnet has a net moment or is an antiferromagnet in 82 of 96, made strong magnets' net moments 14% too large on average, and gave moments to 13 of 22 that have no magnetic order. Its competing phases and elements may have used any of our builds. Put on one zero, their energies agreed within 0.13 meV per atom in nine of ten, but about one magnetic run in fifty ended in another state."}, "notes": ["The moments are spins alone, and a site's is that within a sphere whose radius is about 0.4 of its atom's shortest bond.", "A label such as Hf1 counts that element's sites, in the structure's order.", "The values with spin–orbit coupling rest on a further run, with no atom moved and the spins started along c. All the others leave it out.", "Moments that are too large can reverse the polarisation's sign, as they do in iron.", "In our tests r²SCAN made most magnetic metals' net moments too large, a few by over half. A weak moment can be several times too large, and even a large one may not be real."], "caution": "Some of these results are doubtful; see the notes after them.", "structure": {"cell": {"a": 5.183, "c": 8.622}, "sites": [["Hf", "1a", 0, 0, 0], ["Hf", "1a", 0, 0, 0.3702], ["Hf", "1b", "1/3", "2/3", 0.4984], ["Zr", "1b", "1/3", "2/3", 0.8698], ["V", "1c", "2/3", "1/3", 0.4341], ["V", "1c", "2/3", "1/3", 0.9349], ["V", "3d", 0.4986, 0.5014, 0.1864], ["V", "3d", 0.8349, 0.1651, 0.683]], "relaxed_in": "r²SCAN", "starting_structure": "a calculated one from the Alexandria database"}, "values": {"magnetic_order": "ferrimagnetic", "kind_of_order_is_decided_in_this_method": true, "net_moment_μB_per_formula_unit": 3.98, "magnetisation_T": 0.23, "site_moments_μB": {"Hf1": 0.04, "V1": -1.19, "V2": -1.3, "V3": 0.9, "V4": 0.88}, "spin_polarisation_at_fermi_level_percent": -21, "with_spin_orbit": {"sizes_of_spin_moments_μB": {"V": {"from": 0.86, "to": 1.31}}, "net_spin_moment_μB_per_formula_unit": 3.72}, "without_it_on_the_same_k_points": {"sizes_of_spin_moments_μB": {"V": {"from": 0.87, "to": 1.3}}, "net_spin_moment_μB_per_formula_unit": 3.86}, "list_of_orders": [{"order": "the ground state's order (spins opposed in all of the V1–V3 pairs at 2.61 Å, all of the V1–V4 pairs at 2.62 Å and all of the V2–V3 pairs at 2.64 Å)", "energy_meV_per_magnetic_atom": 0}, {"order": "spins opposed in all of the V1–V3 pairs at 2.61 Å, none of the V1–V4 pairs at 2.62 Å and all of the V2–V3 pairs at 2.64 Å", "energy_meV_per_magnetic_atom": 8.5}, {"order": "spins opposed in none of the V1–V3 pairs at 2.61 Å, all of the V1–V4 pairs at 2.62 Å and all of the V2–V3 pairs at 2.64 Å", "energy_meV_per_magnetic_atom": 9.6}]}, "ground_state": {"method": "r²SCAN", "program": "dft", "energy_above_hull_meV_per_atom": 34}, "notes_on_the_results": {"notes": ["By their coarse meshes of k-points, the list's energies can be several meV off.", "The polarisation is averaged over about 0.1 eV, and is negative since it favours the minority spin.", "Spins are parallel out to 2.57 Å, and opposed in all of the V1–V3 pairs at 2.61 Å and in none of the V4–V4 pairs at 2.62 Å.", "This is the lowest state found from 50 collinear starts. The list's distances and energies, per V, are from rougher runs with fewer k-points, on the structure relaxed from parallel spins. Some spins of a parallel start turned over by themselves, so there is no relaxed parallel state to compare with. The list leaves out further states, from +9.6 up."]}}